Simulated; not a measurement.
{"series": "The resistivity of foreign atoms on the Ti site of Ti3Al", "what_changes": "the foreign element", "about": "These values are gathered from the members' own records, and the series may have further members that aren't given here. A pair of members is compared in the methods that have both. The methods disagree on it if two put it in opposite orders, each by more than any stated margin, and it's otherwise too close to tell if one is within that margin. Signs are counted likewise. A percentage is null where the mean size is within the margin. Agreement between methods doesn't show that they're right.", "quantities": [{"quantity": "the added resistivity in the dilute limit, in µΩ·cm per at.%, as a mean over directions", "methods_and_checks": ["The cold residual resistivity of a lone relaxed defect, by plane-wave PAW DFT, with no spin–orbit coupling. This method passed its lab check on elemental metals. The main method differed from the measured residual resistivities of 67 solutes and vacancies, in 12 elemental metals, by 30% on average, where our limit for passing is 35%. The 6 vacancies were off by a factor of 1.6 on average (5 too high), and the 12 solutes in cobalt by a factor of 1.6 on average (11 too low). The worst was a magnetic solute, too low by a factor of 4.9 in r²SCAN, but within a quarter in three other functionals. The main method differed from 6 less certain values, among them Ru's only two, by a factor of 2.3 on average. We found no measurement for Rh, Ir or a compound."], "members": [{"member": "C in a hole 2.0 Å from a vacancy on the Ti site"}, {"member": "N begun on the Ti site, with a host atom displaced"}, {"member": "O bound to a vacancy on the Ti site"}, {"member": "Cl bound to a vacancy on the Ti site"}]}]}